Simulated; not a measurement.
{"what": "the O 1s and Hf 4f XPS lines at a defect", "defect": "interstitial H", "place": "5.5 Å into the amorphous HfO₂ from interface 2, amorphous HfO₂ over amorphous SiO₂", "stack": "amorphous HfO₂ on amorphous SiO₂", "series": ["XPS lines: interstitial H in a stack of amorphous HfO₂ on amorphous SiO₂, by its depth at interface 2, amorphous HfO₂ over amorphous SiO₂"], "model": "The clean cell has 225 atoms and is 11.0 × 11.0 Å in the plane. It repeats 12 Å of amorphous HfO₂ and 12 Å of amorphous SiO₂, with no vacuum. The periodic stack has 12 Å of amorphous HfO₂ and 12 Å of amorphous SiO₂, with two abrupt interfaces and no hydrogen. Both glasses were melted and quenched together, with walls to keep their cations from mixing, on the learned potential NEP89, and then annealed on the learned potential PET-MAD, while a restraint kept the layers from polarising along the normal. This one was chosen from 12 that r²SCAN relaxed, by their energies, gaps, built-in fields and odd coordinations. r²SCAN aged it by keeping whichever of 441 local disturbances lowered it, and relaxed its atoms and its period at a fixed area. It is one model of many possible local structures.", "method": "XPS binding energies by ΔSCF in VASP 6.6.1, with plane waves to 420 eV and PAW potentials, in the screened hybrid HSE06, the meta-GGA r²SCAN and the GGA PBEsol, each self-consistent. A binding energy is the total energy with one core electron taken from one atom, less the ground state's, with the atoms held. The valence electrons relax about the hole. The hole is spherical and has no spin, and the other core electrons are frozen, so there are no multiplets, spin–orbit splittings, satellites or widths. The structures were relaxed beforehand in our DFT code's HSE06. The runs have the one k-point (¼, ¼, ¼). The electron leaves the cell, and the hole's periodic images are removed by this study's own solution of Komsa and Pasquarello's model, with the layers' calculated optical permittivities. That leaves a lone hole at its nearest interface, with the thick layer on each side going on for ever, and with any layer of under 8.5 Å between them as it is. No layer has free carriers. The defect has the lowest form that a search found near its site, from starts that were built by rule or proposed by learned potentials. It's named as it was built, and its bonds show what it became. Only a few of the added and near atoms have a hole. Most near ones were picked for a bond to an added atom or for the largest change of their potential in our DFT code, so they aren't typical. Each charge has the spin that a search for lower electronic states found in our DFT code, and keeps it with the hole. Of the charges that stayed at the defect, those given are up to three that HSE06 has lowest as the Fermi level crosses the gap of amorphous HfO₂, with the one at its top, and the neutral one of a bare O vacancy. None under −4 was tried, and those over +4 only for some impurities and added protons. The defect's own images are removed by that model too, with static permittivities, and its cell is lined up with the clean stack at the far atoms. The PAW files are H, Hf_sv_GW, O and Si_GW. VASP's warning from BRMIX comes once, as a charged cell's run starts from neutral atoms' densities, and is harmless there. Where mixing didn't settle, a run went on by direct minimisation, and any error from FEXCP is that first try's.", "known_errors": "Against measurements, this study's HSE06 values (r²SCAN's at metals) were off on average by 0.32 eV (28.4%) in 55 shifts of atoms at interfaces or defects (with the right sign in 50 of the 51 of 0.3 eV or more), 0.33 eV (12.1%) in 16 shifts between layers (with the right sign in 16 of the 16 of 0.3 eV or more) and 0.42 eV (42% of a typical shift of 1 eV) in 38 lines counted from another element's or from a metal's Fermi level. Our marks are 25% with nine right signs in ten for each of the first two groups, and 0.5 eV for the third. By those, the first misses. Without GeO₂'s values, whose miss led us to change Ge's PAW file, the first group was 0.29 eV (26.6%) off, and the first misses. 49 more measured values have no calculated one. A measured peak's assignment to a bonding is itself often inferred, and some were measured on another shell, as Ga's and Ge's 3d. Of the shifts in the first two groups, O's 12 were 0.50 eV (32.1%) off. As a test of the frozen core, HSE06's shifts between gas molecules were set against all-electron ΔSCF in PySCF: O 1s was, on average over 15 shifts, 0.02 eV (1%) off; Hf 4f was, on average over 3 shifts, 0.29 eV (21%) too large. In r²SCAN, a cell of twice the area moved six shifts in three clean stacks by up to 0.04 eV (4% of a shift of 1 eV), and a 4 × 4 mesh of k-points by up to 0.01. A shift between two layers includes this model's interface dipole. Its error can only be judged from the band offsets, which have the functional's own error too. In our DFT code's HSE06 its barrier for holes from amorphous HfO₂ into amorphous SiO₂, as a mean over its interfaces, is 0.37 eV (36%) under the median of 2 laboratories' measurements. Over this study's defects the size checks average 0.02, 0.03 and 0.07 eV at charges 0, ±1 and ±2 (about 9, 3 and 6% of the initial-state changes), though far-reaching forms have none. At ±3 and ±4, where few have one, the correction for the defect's images averages 0.4 eV (25%). No higher charge has one, so those are the least sure. ", "notes": ["With the defect in charge −1, 6 bonds beyond the defect's own atoms have formed or broken, so the changes include a rearrangement of the stack."], "conventions": "A shift is positive where the binding energy is higher, and counts from a layer's mean line in the clean stack: O 1s and Hf 4f from that of the amorphous HfO₂. A mean line is that of the layer's regular inner atoms, with their mean initial state and the mean screening of up to three of them. A shift's initial-state part is that of the core's Kohn–Sham level in the ground state, and its final-state part is the rest, which comes from how the hole is screened. Each binding energy is calculated as a difference from the same line in a gas, and put on an absolute scale by the measured O 1s at 539.9 eV in H₂O (as given in Huang, J. Chem. Theory Comput., 20, 7990, 2024). A shift uses no measured value. The valence edge of amorphous HfO₂ is its bulk's, at the layer's middle in the clean stack, in each functional's own bands, and a crystal's includes spin–orbit coupling. Its distance from this cell's last filled level is our DFT code's, with r²SCAN's for PBEsol. A measurement from the Fermi level is higher by that level's height over the edge. An IAO charge is an atom's charge in our DFT code's intrinsic atomic orbitals, in HSE06, without the hole. Atoms keep their numbers in the clean stack. A depth counts from the plane that divides two layers, which an interface's own atoms can lie on either side of. Interface 1 is amorphous HfO₂ under amorphous SiO₂. Interface 2 is amorphous HfO₂ over amorphous SiO₂. Added atoms follow the last. A change is an atom's binding energy with the defect, less its own in the clean stack. Places in Å count from the defect's centre, with z across the layers.", "mean_lines_of_the_clean_stack": [{"line": "Hf 4f", "layer": "amorphous HfO₂", "inner_atoms": 22, "of_which_a_hole_counts_in_the_mean": 3, "shift_eV": "the zero", "Hf 4f binding energy from the valence edge of amorphous HfO₂, less that of gaseous HfF₄ from the vacuum, eV": {"HSE06": -11.5, "r²SCAN": -10.71, "PBEsol": -10.43}, "standard_deviation_of_their_initial_state_shifts_in_PBEsol_eV": 0.26, "slope_of_the_layer's_initial_state_shifts_along_z_in_PBEsol_eV_per_nm": -0.24, "part of the line that is screening by the other layers, in the continuum model, eV": 0.05}, {"line": "O 1s", "layer": "amorphous HfO₂", "inner_atoms": 38, "of_which_a_hole_counts_in_the_mean": 3, "shift_eV": "the zero", "O 1s binding energy from the valence edge of amorphous HfO₂, eV": {"HSE06": 527.54, "r²SCAN": 528.27, "PBEsol": 528.68}, "standard_deviation_of_their_initial_state_shifts_in_PBEsol_eV": 0.28, "slope_of_the_layer's_initial_state_shifts_along_z_in_PBEsol_eV_per_nm": -0.24, "part of the line that is screening by the other layers, in the continuum model, eV": 0.06}, {"line": "O 1s", "layer": "amorphous SiO₂", "inner_atoms": 34, "of_which_a_hole_counts_in_the_mean": 3, "shift_eV": {"HSE06": 1.75, "r²SCAN": 1.81, "PBEsol": 1.71}, "O 1s binding energy from the valence edge of amorphous HfO₂, eV": {"HSE06": 529.28, "r²SCAN": 530.08, "PBEsol": 530.39}, "standard_deviation_of_their_initial_state_shifts_in_PBEsol_eV": 0.18, "slope_of_the_layer's_initial_state_shifts_along_z_in_PBEsol_eV_per_nm": -0.17, "part of the line that is screening by the other layers, in the continuum model, eV": -0.1}], "the_same_atoms_in_the_clean_stack": [{"atom": "O194", "place": "5.4 Å into the amorphous HfO₂ from interface 2", "bonds_angstrom": {"Hf17": 2.007, "Hf11": 2.13, "Hf12": 2.286}, "bond_angles_degrees": [89, 124, 130], "iao_charge": -0.8, "O 1s shift, eV": {"HSE06": -0.22, "r²SCAN": -0.21, "PBEsol": -0.23}, "parts_of_PBEsol's_shift_eV": {"initial_state": -0.13, "final_state": -0.1}}, {"atom": "Hf8", "place": "3.3 Å into the amorphous HfO₂ from interface 1", "bonds_angstrom": {"O193": 1.979, "O163": 2.049, "O100": 2.074, "O91": 2.085, "O220": 2.101, "O69": 2.161}, "iao_charge": 1.52, "Hf 4f shift, eV": {"HSE06": -0.14, "r²SCAN": -0.12, "PBEsol": -0.12}, "parts_of_PBEsol's_shift_eV": {"initial_state": -0.21, "final_state": 0.09}}, {"atom": "O91", "place": "2.0 Å into the amorphous HfO₂ from interface 1", "bonds_angstrom": {"Hf10": 2.074, "Hf8": 2.085, "Hf20": 2.094}, "bond_angles_degrees": [107, 108, 116], "iao_charge": -0.77, "O 1s shift, eV": {"HSE06": 0.21, "r²SCAN": 0.2, "PBEsol": 0.17}, "parts_of_PBEsol's_shift_eV": {"initial_state": 0.12, "final_state": 0.05}}], "with_the_defect": [{"charge": "+1", "net_spin_moment_mu_B": 0, "Fermi levels at which our DFT code's HSE06 has it lowest of the charges that stayed at the defect, in eV over the valence edge of amorphous HfO₂ where that layer comes nearest, in a gap of 5.55 eV": [0.0, 3.98], "place": "5.8 Å into the amorphous HfO₂ from interface 1", "new_bonds_angstrom": {"O194–H226": 0.99}, "broken_bonds_angstrom": {"Hf12–O194": 3.24}, "atoms_with_a_hole": [{"atom": "O194", "which": "bonded to the added H", "place": "6.0 Å into the amorphous HfO₂ from interface 2", "bonds_angstrom": {"H226": 0.991, "Hf17": 2.187, "Hf11": 2.193}, "bond_angles_degrees": [102, 110, 139], "iao_charge": -0.81, "O 1s shift, eV": {"HSE06": 1.1, "r²SCAN": 1.11, "PBEsol": 0.94}, "parts_of_PBEsol's_shift_eV": {"initial_state": 0.46, "final_state": 0.48}, "change_eV": {"HSE06": 1.32, "r²SCAN": 1.32, "PBEsol": 1.17}, "parts_of_PBEsol's_change_eV": {"initial_state": 0.59, "final_state": 0.58}}, {"atom": "Hf8", "which": "3.5 Å from the defect's centre", "place": "3.4 Å into the amorphous HfO₂ from interface 1", "bonds_angstrom": {"O193": 1.979, "O163": 2.057, "O220": 2.1, "O100": 2.107, "O91": 2.113, "O69": 2.133}, "iao_charge": 1.54, "Hf 4f shift, eV": {"HSE06": 0.0, "r²SCAN": 0.01, "PBEsol": 0.0}, "parts_of_PBEsol's_shift_eV": {"initial_state": -0.08, "final_state": 0.08}, "change_eV": {"HSE06": 0.14, "r²SCAN": 0.13, "PBEsol": 0.12}, "parts_of_PBEsol's_change_eV": {"initial_state": 0.13, "final_state": -0.01}}, {"atom": "O91", "which": "3.9 Å from the defect's centre", "place": "2.1 Å into the amorphous HfO₂ from interface 1", "bonds_angstrom": {"Hf10": 2.062, "Hf20": 2.09, "Hf8": 2.113}, "bond_angles_degrees": [106, 108, 115], "iao_charge": -0.77, "O 1s shift, eV": {"HSE06": 0.21, "r²SCAN": 0.21, "PBEsol": 0.17}, "parts_of_PBEsol's_shift_eV": {"initial_state": 0.15, "final_state": 0.02}, "change_eV": {"HSE06": 0.0, "r²SCAN": 0.0, "PBEsol": 0.0}, "parts_of_PBEsol's_change_eV": {"initial_state": 0.03, "final_state": -0.03}}], "near_atoms_angstrom": {"H226": [0.0, 0.0, 0.0], "O194": [0.66, 0.6, -0.43], "O106": [-0.97, -0.82, 1.09], "O219": [1.54, -1.87, 0.73], "Hf17": [2.56, -0.18, 0.34], "Hf11": [-0.27, 2.53, -0.89], "O69": [-1.07, 2.05, 1.72], "Hf38": [-2.48, -1.56, -0.09], "O220": [2.0, 0.54, 2.17], "O186": [-1.52, -2.01, -1.78], "Hf33": [-0.1, -2.72, 1.81], "O101": [-3.08, 0.13, -1.1], "Hf20": [-1.76, 0.31, 2.82], "O65": [-0.86, 1.64, -2.8], "O163": [1.17, 3.12, 0.58], "Hf8": [0.92, 2.32, 2.46], "O221": [0.51, -0.71, -3.42], "O91": [0.01, 0.92, 3.75]}, "PBEsol's initial-state changes of the near atoms' lines, with no hole, eV": {"O194 1s": 0.59, "O106 1s": 0.29, "O219 1s": 0.21, "Hf17 4f": 0.18, "Hf11 4f": 0.14, "O69 1s": -0.07, "Hf38 4f": 0.14, "O220 1s": 0.14, "O186 1s": 0.12, "Hf33 4f": 0.19, "O101 1s": 0.13, "Hf20 4f": 0.11, "O65 1s": 0.16, "O163 1s": -0.03, "Hf8 4f": 0.13, "O221 1s": 0.13}}, {"charge": "−1", "net_spin_moment_mu_B": 0, "Fermi levels at which our DFT code's HSE06 has it lowest of the charges that stayed at the defect, in eV over the valence edge of amorphous HfO₂ where that layer comes nearest, in a gap of 5.55 eV": [4.0, 5.55], "place": "5.2 Å into the amorphous HfO₂ from interface 1", "new_bonds_angstrom": {"Hf8–H226": 2.03, "Hf11–H226": 2.1, "Hf14–O50": 2.24, "Hf17–H226": 2.17}, "broken_bonds_angstrom": {"Hf9–O204": 2.92, "Hf11–O69": 3.24, "Hf17–O78": 2.89, "Hf20–O50": 3.12, "Hf35–O43": 2.93}, "atoms_with_a_hole": [{"atom": "O194", "which": "2.2 Å from the defect's centre", "place": "5.0 Å into the amorphous HfO₂ from interface 2", "bonds_angstrom": {"Hf17": 1.992, "Hf12": 2.101, "Hf11": 2.144}, "bond_angles_degrees": [92, 113, 139], "iao_charge": -0.75, "O 1s shift, eV": {"HSE06": -0.4, "r²SCAN": -0.4, "PBEsol": -0.36}, "parts_of_PBEsol's_shift_eV": {"initial_state": -0.3, "final_state": -0.06}, "change_eV": {"HSE06": -0.18, "r²SCAN": -0.19, "PBEsol": -0.14}, "parts_of_PBEsol's_change_eV": {"initial_state": -0.17, "final_state": 0.03}}, {"atom": "Hf8", "which": "bonded to the added H", "place": "3.5 Å into the amorphous HfO₂ from interface 1", "bonds_angstrom": {"H226": 2.032, "O193": 2.053, "O163": 2.103, "O91": 2.109, "O220": 2.119, "O100": 2.12, "O69": 2.192}, "iao_charge": 1.47, "Hf 4f shift, eV": {"HSE06": -0.44, "r²SCAN": -0.4, "PBEsol": -0.38}, "parts_of_PBEsol's_shift_eV": {"initial_state": -0.34, "final_state": -0.04}, "change_eV": {"HSE06": -0.3, "r²SCAN": -0.28, "PBEsol": -0.25}, "parts_of_PBEsol's_change_eV": {"initial_state": -0.12, "final_state": -0.13}}, {"atom": "O91", "which": "3.1 Å from the defect's centre", "place": "2.1 Å into the amorphous HfO₂ from interface 1", "bonds_angstrom": {"Hf10": 2.045, "Hf20": 2.096, "Hf8": 2.109}, "bond_angles_degrees": [103, 108, 122], "iao_charge": -0.77, "O 1s shift, eV": {"HSE06": -0.27, "r²SCAN": -0.26, "PBEsol": -0.25}, "parts_of_PBEsol's_shift_eV": {"initial_state": -0.31, "final_state": 0.06}, "change_eV": {"HSE06": -0.48, "r²SCAN": -0.47, "PBEsol": -0.43}, "parts_of_PBEsol's_change_eV": {"initial_state": -0.43, "final_state": 0.0}}], "near_atoms_angstrom": {"H226": [0.0, 0.0, 0.0], "Hf8": [0.55, 1.02, 1.67], "Hf11": [-0.44, 1.3, -1.58], "Hf17": [1.71, -1.21, -0.58], "O194": [0.55, -0.54, -2.06], "O163": [0.89, 2.07, -0.12], "O69": [-1.61, 0.81, 1.39], "O220": [1.77, -0.7, 1.39], "O106": [-1.19, -2.1, 0.49], "O91": [-0.16, -0.44, 3.02], "Hf20": [-1.95, -1.07, 2.14], "O56": [2.95, 0.38, -1.02], "O84": [-2.52, 1.31, -1.48], "O219": [1.24, -3.06, 0.06], "O100": [2.56, 1.59, 2.04], "O204": [1.17, 1.72, -3.0], "Hf9": [2.8, 2.42, -0.69]}, "PBEsol's initial-state changes of the near atoms' lines, with no hole, eV": {"Hf8 4f": -0.12, "Hf11 4f": -0.29, "Hf17 4f": -0.08, "O194 1s": -0.17, "O163 1s": -0.26, "O69 1s": -0.47, "O220 1s": -0.32, "O106 1s": 0.07, "O91 1s": -0.43, "Hf20 4f": -0.44, "O56 1s": -0.02, "O84 1s": -0.13, "O219 1s": -0.03, "O100 1s": -0.28, "O204 1s": -0.2, "Hf9 4f": 0.0}}], "agreement_of_the_functionals_on_the_changes": {"margin": 0.1, "all methods": {"on_each_atom's_sign": {"agree": 5, "disagree": 0, "too_close_to_tell": 1}, "on_each_pair's_order": {"agree": 14, "disagree": 0, "too_close_to_tell": 1}}, "r²SCAN against HSE06": {"on_each_atom's_sign": {"agree": 5, "disagree": 0, "too_close_to_tell": 1}, "on_each_pair's_order": {"agree": 14, "disagree": 0, "too_close_to_tell": 1}, "mean_difference": 0.00167, "mean_absolute_difference_as_percent_of_the_mean_size": 2.1, "mean_absolute_difference_in_changes_between_atoms_as_percent_of_their_mean_size": 2.0}, "PBEsol against HSE06": {"on_each_atom's_sign": {"agree": 5, "disagree": 0, "too_close_to_tell": 1}, "on_each_pair's_order": {"agree": 15, "disagree": 0}, "mean_difference": -0.005, "mean_absolute_difference_as_percent_of_the_mean_size": 12.8, "mean_absolute_difference_in_changes_between_atoms_as_percent_of_their_mean_size": 11.9}}, "median minutes for one hole on 32 CPUs, with each functional starting from the last one's orbitals": {"PBEsol": 5.5, "r²SCAN": 5.4, "HSE06": 34.4}, "run_times": ["single points of the ground state in VASP, in PBEsol, then r²SCAN, then HSE06, 3 runs (225 to 226 atoms): 2,423 to 2,781 s each on 32 vCPUs (AMD EPYC, Intel Xeon).", "single points with a core hole in VASP, in PBEsol, then r²SCAN, then HSE06, 18 runs (225 to 226 atoms): 1,636 to 5,924 s each on 32 vCPUs (AMD EPYC, Intel Xeon)."]}